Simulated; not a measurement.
{"formula": "AgCuPuS3", "space_group": "P-1", "property": "band gap", "method": {"name": "HSE06, without phonons or spin–orbit coupling", "program": "dft", "known_error": "In our tests HSE06 and r²SCAN disagreed on which magnets are half-metals, as on Co₂MnSi and Co₂FeSi, and we have no test of one spin's gap against measurement."}, "notes": ["HSE06 exaggerates a metal's splitting of the spins, and can make a half-metal of one that really has no such gap, or no moments.", "The calculation keeps the crystal's symmetry, so it could miss a gap that needs orbitals or charges to order, or atoms to pair.", "The remaining notes are on the crystal's structure and ground state.", "The crystal's structure is within 0.1 Å of space group C2/m.", "A partly filled 5f shell has several states in r²SCAN, and a calculation can end in one that is up to 0.1 eV per atom above the lowest, with another gap and another ranking of the magnetic orders. An order of the 5f electrons can distort a crystal far more here than it really does: in our tests it strained a cubic one by 3.5%.", "r²SCAN puts the filled 5f levels of plutonium too high and the empty ones too low, which can close a gap, and then makes its magnetic order unreliable.", "r²SCAN can give a metal moments that are too large, or that the real one lacks, and can choose the wrong order."], "caution": "The crystal's structure or ground state is in some doubt; see the notes after the results.", "structure": {"cell": {"a": 3.971, "b": 7.99, "c": 10.114, "alpha": 71.11, "beta": 78.74, "gamma": 75.69}, "sites": [["Ag", "2i", 0.0566, 0.2893, 0.1001], ["Cu", "2i", 0.2478, 0.422, 0.5826], ["Pu", "2i", 0.262, 0.8087, 0.167], ["S", "2i", 0.1247, 0.4344, 0.8178], ["S", "2i", 0.1685, 0.7201, 0.4436], ["S", "2i", 0.3509, 0.9259, 0.8713]], "relaxed_in": "r²SCAN", "starting_structure": "a calculated one from the Alexandria database"}, "values": {"band_gap_eV": 0.0, "gap_of_one_spin_eV": 2.93}, "ground_state": {"method": "r²SCAN", "program": "dft", "energy_above_hull_meV_per_atom": 41, "band_gap_eV": 0.0, "band_gap_with_spin_orbit_eV": 0.0, "magnetic_order": "ferromagnetic", "kind_of_order_is_decided_in_this_method": false}, "notes_on_the_results": {"notes": ["It is a half-metal in HSE06: the minority spin has a gap of 2.93 eV, with the Fermi level about 0.5 eV above the gap's lower edge.", "In r²SCAN it is a half-metal too.", "The remaining notes are on the crystal's structure and ground state.", "The crystal's relaxation began in space group P2_1/m with 12 atoms in the primitive cell, and didn't keep that symmetry.", "The ground state's moments on plutonium are the spins alone, without the orbital moments that spin–orbit coupling brings. The real moments on plutonium, and their order, may be quite different, or they may vanish.", "The magnetic order is undecided, since an order that lay near or below parallel spins in rougher runs has no final run on this structure."]}, "run_times": {"this_property": ["HSE06 single point with band energies, 3 runs (12 atoms, 64 k-points, bands at 5 k-points, spin-polarised): 25 to 37 min each on 32 vCPUs (Intel Xeon), summing to 87 min.", "PBEsol+U single point, 3 runs (12 atoms, 12 k-points, spin-polarised): 27 s to 6.0 min each on 4 vCPUs (Intel Xeon), summing to 7.2 min.", "PBEsol+U search for the lowest filling of the orbitals (12 atoms, 12 k-points, spin-polarised, light settings): 7.0 min on 4 vCPUs (Intel Xeon).", "HSE06 single point with band energies, with its SCF unconverged, 2 runs (12 atoms, 64 k-points, bands at 5 k-points, spin-polarised): 93 s to 6.5 min each on 32 vCPUs.", "Together these used 52 vCPU-hours."]}}